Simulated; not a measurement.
{"formula": "TiRhIr6", "space_group": "Fm-3m", "property": "optical response and colour of a metal", "method": {"name": "r²SCAN", "program": "dft", "known_error": "In our tests on 21 metals, its reflectance near 633 nm missed the measured one by 4 percentage points in the median, but by 19 to 28 in copper, TiN and AuAl₂, and in an earlier test by 38 in VN."}, "notes": ["The spectrum is that of independent particles, without local fields or spin–orbit coupling. The free electrons' damping isn't calculated, but taken as 0.1 eV. The transitions between bands are smeared by 0.1 eV, and their lifetimes, which would smooth peaks and dips, are left out.", "A reflectance is a flat surface's at normal incidence, and the colour is that of its mirror reflection in daylight. They and ε are means over polarisations. The film is free-standing and has that mean ε, and the sunlight is AM1.5G. The sphere is far smaller than the wavelength, and a value for a range is a mean over photon energy. The dip is the lowest clear local minimum from 390 to 750 nm, and its place is only rough.", "The lowest plasmon is taken as the first energy at which ε₁ rises through zero with an ε₂ under 2, or under 5 if that zero is sharp."], "structure": {"cell": {"a": 7.685}, "sites": [["Ti", "4a", 0, 0, 0], ["Rh", "4b", 0.5, 0.5, 0.5], ["Ir", "24d", 0, 0.25, 0.25]], "relaxed_in": "r²SCAN", "starting_structure": "a calculated one from the Open Quantum Materials Database"}, "values": {"unscreened_plasma_energy_of_free_electrons_eV": 7.06, "lowest_plasmon_eV": null, "interband_onset_eV": null, "reflectance_percent": {"450 nm": 67, "550 nm": 74, "633 nm": 70, "650 nm": 70}, "permittivity_at_633_nm": {"ε1": -12, "ε2": 45}, "dip_in_reflectance": {"wavelength_nm": 660, "reflectance_percent": 70}, "interband_ε2": {"0.5 eV": 122, "0.75 eV": 88, "1 eV": 57, "1.25 eV": 55, "1.5 eV": 45, "2 eV": 45, "3 eV": 23, "5 eV": 8.1}, "plasmonic_quality_−ε1/ε2_at_633_nm": 0.27, "colour_CIELAB": {"L*": 88, "a*": -3, "b*": 4, "C*": 5}, "sunlight_absorbed_by_an_opaque_piece_percent": 26, "daylight_through_a_10_nm_film_percent": 9, "absorption_of_a_small_sphere_in_water_um2_per_um3": {"400 to 700 nm": 7.8, "700 to 1350 nm": 2.5}, "mean_interband_ε2_from_800_to_2500_nm": 70}, "ground_state": {"method": "r²SCAN", "program": "dft", "energy_above_hull_meV_per_atom": 9, "magnetic_order": "none"}, "notes_on_the_results": {"notes": ["The mean ε₁ first rises through zero at 8.94 eV, but with an ε₂ of 3.1 that is too damped to count as a plasmon. With such a loss a zero counts only if its width is under a fifth of its energy, and this one's width is 4.40 eV. The mean ε has no plasmon up to 24 eV.", "The mean ε₂ of the transitions between bands is already over 1 at 0.3 eV, the lowest energy that is looked at, so no onset is given.", "The absorption of a small sphere of it in water has no strong, clear peak between 0.5 and 5 eV, but rises to 53 μm² per μm³ by 5 eV. The sphere's plasmon needs ε₁ near −3.5 and a small ε₂."]}, "run_times": {"this_property": ["r²SCAN single point with independent-particle optics (8 atoms, 8×8×8 k-mesh, 144 bands, k·p interpolation between the k-points): 62 s on 4 vCPUs (AMD EPYC)."]}}